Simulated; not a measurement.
{"formula": "Zr2Ti2SbAs", "space_group": "I4mm", "property": "plasma frequency and Fermi velocity", "method": {"name": "r²SCAN", "program": "The DFT code and BoltzTraP2 26.3.1", "known_error": "In our tests on 28 metals, its plasma frequencies missed the measured ones by 13% in the median and were mostly too high, most of all in the magnets Fe and FeSn, at 1.7 and 2.6 times the measured."}, "notes": ["BoltzTraP2 interpolated the bands from 1066 irreducible k-points. The sums over the Fermi surface are at 300 K, without spin–orbit coupling. The plasma frequency is Drude's, unscreened. All electrons are taken to have one mean free path λ, which isn't calculated. Correlations that make electrons heavier are left out."], "structure": {"cell": {"a": 3.874, "c": 15.305}, "sites": [["Zr", "2a", 0, 0, 0], ["Zr", "2a", 0, 0, 0.3607], ["Ti", "4b", 0, 0.5, 0.1693], ["Sb", "2a", 0, 0, 0.804], ["As", "2a", 0, 0, 0.5454]], "relaxed_in": "r²SCAN", "starting_structure": "a calculated one from the Open Quantum Materials Database"}, "values": {"plasma_frequency_eV": 3.22, "rms_fermi_velocity_1e5_m_per_s": 3.78, "resistivity_times_mean_free_path_1e-16_ohm_m2": 18.6, "lowest_plasma_frequency_eV": 1.88, "highest_plasma_frequency_eV": 3.72, "resistivity_times_mean_free_path_along_best_axis_1e-16_ohm_m2": 14.1, "resistivity_times_mean_free_path_along_worst_axis_1e-16_ohm_m2": 49.7}, "ground_state": {"method": "r²SCAN", "program": "dft", "energy_above_hull_meV_per_atom": 21, "magnetic_order": "none"}, "notes_on_the_results": {"notes": ["The plasma frequency is 3.72 eV in the ab plane and 1.88 along c, with a root mean square of 3.22. On their own k-mesh, these sums have 0.53 states per eV and atom at the Fermi level.", "The resistivity times λ is 14.1 × 10⁻¹⁶ Ω m² in the ab plane and 49.7 along c, with a harmonic mean of 18.6."]}, "run_times": {"this_property": ["r²SCAN single point with band energies, 2 runs (6 atoms, 400 k-points): 22 s (bands at 72 k-points) and 30 s (bands at 161 k-points) on 4 vCPUs (AMD EPYC).", "r²SCAN single point with band energies, 5 runs (6 atoms, 400 k-points): from 10 s (bands at 320 k-points) to 21 s (bands at 1,066 k-points) on 16 vCPUs, summing to 75 s.", "BoltzTraP2, band interpolation and Boltzmann transport, 4 runs (6 atoms): from 3 s (4 bands, 72 irreducible k-points) to 9 s (5 bands, 1,066 irreducible k-points) on 4 vCPUs (AMD EPYC), summing to 19 s.", "Together these used 25 vCPU-minutes."]}}